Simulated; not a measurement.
{"formula": "Y2CSe", "space_group": "R-3m", "property": "infrared spectrum", "method": {"name": "r²SCAN, from the harmonic vibrations at Γ and the Born charges", "program": "dft", "known_error": "In our tests of r²SCAN on 200 measured infrared and Raman lines of 41 crystals, half of the frequencies were within 1.6% and nine in ten within 7%, soft ones worst, but no intensity was compared with a measurement."}, "notes": ["By symmetry, the optical modes are A1g + Eg, seen in Raman spectra alone; and 2A2u + 2Eu, seen in infrared spectra alone.", "Only a few kinds of bond are examined in naming a mode's motion, so it may also stretch others.", "The lines are at their harmonic, transverse frequencies. Stability away from Γ wasn't calculated. Intensities are areas, averaged over directions and for a mole of the formula as it's written. A relative one has the largest as 100, and is null where symmetry forbids the line. Brackets give the direction of the field that is absorbed. Only the main shares of the kinetic energy are given."], "caution": "The crystal's structure or ground state is in some doubt; see the notes after the results.", "structure": {"cell": {"a": 3.77, "c": 19.7}, "sites": [["Y", "6c", 0, 0, 0.2658], ["C", "3a", 0, 0, 0], ["Se", "3b", 0, 0, 0.5]], "relaxed_in": "r²SCAN", "starting_structure": "a calculated one from the Alexandria database"}, "values": {"infrared_active_lines": 4, "strongest_line_cm-1": null}, "ground_state": {"method": "r²SCAN", "program": "dft", "energy_above_hull_meV_per_atom": 0, "magnetic_order": "none"}, "notes_on_the_results": {"notes": ["In r²SCAN the gap is only 0.10 eV, just under our limit of 0.1 eV, below which the response to a field may not be converged. So the spectrum's numbers are only as calculated, and none but the number of lines counts as a value.", "The Born charges, as means over directions and each element's atoms, are 4.20 for Y, −5.31 for C and −3.10 for Se. A line's dipole needn't follow from the mean Born charges, since their principal values run from −6.03 to −3.88 for C.", "The highest longitudinal wave lies at 523 cm⁻¹.", "The remaining notes are on the crystal's structure and ground state.", "In r²SCAN, a gap as narrow as this crystal's is often half the real one, or less."]}, "run_times": {"this_property": ["r²SCAN DFPT Γ-point phonons, permittivity and Born charges with their ground state (4 atoms, 500 k-points, further k-points of its own for the field's response): 1.9 min on 4 vCPUs (Intel Xeon Platinum 8488C)."]}}